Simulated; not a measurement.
{"material": "Pm-3m LaSn₃(110) on Pm-3m HoTl(110)", "family": "joints between two conductors", "design": {"substrate": "HoTl", "film": "LaSn3", "fit": 1}, "method": "One abrupt interface between two stoichiometric slabs in vacuum, at 0 K, with the film strained to the substrate. Indices are on the axes of each space group's standard setting. Each crystal was relaxed beforehand in r²SCAN+rVV10 in VASP. The learned potential PET-MAD ranked its faces and endings, and with D3 chose the arrangement, and but for magnetic metals and some other magnets set the film's thinning and inner displacements and each slab's far face, which DFT holds as they are. r²SCAN+rVV10 in our DFT code (PAW, 480 eV, dipole correction) relaxed up to 6 Å on each side of the interface, and the same atoms of each slab alone, for up to three pairs of endings. The values are those of the pair with the highest work of separation less the cost of its two cuts, which is the potential's less what the bare slabs gain in DFT.", "check_against_measurements": {"summary": "The works were compared with published values for 30 pairs. The 6 pairs of solid elements, whose values rest on estimated surface energies, were 0.27 J/m² off (root mean square), but the 24 of a metal on a carbide, nitride or boride, mostly measured as liquid drops and then raised by 28% (the median by which the solid metals' calculated surface energies exceed their liquids' measured surface tensions), were 1.3 J/m² too high on average, and their differences hardly beat predicting none (1.15 against 1.26 J/m²). The work functions of 41 faces, nearly all of elements, were 0.31 eV off, and 0.11 eV too low on average. Works between other compounds, and the distance, are unchecked. About a fifth of the library was added after this comparison: most of its magnets, ordered alloys and semimetals, every crystal of over 24 atoms, and those with Pr, Nd or a noble gas.", "properties": {"work of separation": {"bar": "missed, with an error in a change of 1.18 J/m², against a bar of 0.45 and 1.44 for predicting no change", "least_change_taken_as_resolved": "1.45 J/m²"}, "contact potential": {"bar": "missed, with an error in a change of 0.41 eV, against a bar of 0.30 and 0.82 for predicting no change", "least_change_taken_as_resolved": "0.45 eV"}}}, "known_limit": "Where our DFT code holds a lanthanide's 4f shell in the core, it uses pslibrary's PAW files with an added f projector. That projector was set by agreement with VASP, so a repeat in VASP isn't wholly independent.", "warnings": ["The 4f electrons of Ho are held in the core, as for a trivalent atom, by pslibrary's PAW files with an added f projector that was set by agreement with VASP.", "Nothing tests how far the two crystals would react in time, or whether this interface could be grown. Other faces, endings or oxygen contents can give very different values."], "caution": "Some of these results are doubtful; see the notes after them.", "substrate": {"formula": "HoTl", "space_group": "Pm-3m", "lattice_lengths_A": [3.731, 3.731, 3.731], "face": "(110)", "cells_in_the_ending": 1, "outer_planes_before_relaxing": "HoTl, HoTl at 2.6 Å", "on_the_relaxed_bare_face": "each element's outermost atom lies at a depth of 0.0 Å for Tl and 0.2 Å for Ho", "bare_work_function_eV": 3.84}, "film": {"formula": "LaSn3", "space_group": "Pm-3m", "lattice_lengths_A": [4.781, 4.781, 4.781], "face": "(110)", "cells_in_the_ending": 1, "outer_planes_before_relaxing": "Sn₂, LaSn at 1.7 Å", "on_the_relaxed_bare_face": "each element's outermost atom lies at a depth of 0.0 Å for Sn and 1.7 Å for La", "note": "The lattice lengths are the unstrained crystal's, and the bare levels the strained film's.", "bare_work_function_eV": 4.29}, "fit": "2 cells of LaSn₃(110) on 3 of HoTl(110), with [1-10] along [1-11], in 59.1 Å² and 62 atoms; the film is strained by −4.4% and −4.4% in the plane and +5.5% along its normal", "values": {"work_of_separation_J_per_m2": 1.68, "shortest_distance_across_A": 3.03, "contact_potential_eV": 0.46}, "standard_errors": {}, "definitions": {"work_of_separation_J_per_m2": "The energy to part the interface into two relaxed slabs, with the film still strained.", "shortest_distance_across_A": "The shortest distance between an atom of the substrate and one of the film.", "contact_potential_eV": "The film's work function less the substrate's, on the bare faces that join."}, "search": ["the learned potential PET-MAD, with D3's dispersion, relaxed 30 placings of 3 pairs of endings, and has a work of separation of 1.83 J/m² for this one", "HoTl ends, before relaxing and in one cell of its face, in HoTl, HoTl at 2.6 Å", "LaSn₃ ends, before relaxing and in one cell of its face, in Sn₂, LaSn at 1.7 Å", "the potential has no spin, and was given Y in place of Ho"], "other_endings": ["in the same DFT with LaSn₃ ending in Sn, LaSn at 1.7 Å (the cut goes through a plane of Sn₂, and leaves it partly filled, with Sn), which ranks 0.15 J/m² behind: contact potential +0.32 eV and work of separation 1.51 J/m², with a bare work function of 4.16 eV for LaSn₃ and Sn–Tl nearest across (its joined cell's furthest atom, of Tl, moved 0.88 Å)", "in the same DFT with LaSn₃ ending in LaSn, Sn₂ at 1.7 Å, which ranks 0.17 J/m² behind: contact potential −0.52 eV and work of separation 1.49 J/m², with a bare work function of 3.32 eV for LaSn₃ and Sn–Tl nearest across (its joined cell's furthest atom, of Ho, moved 0.64 Å)"], "bonding": "shortest distance across 3.03 Å (Sn–Ho, the film's atom first); contacts within 1.17 times their covalent radii and 0.7 Å of both atoms' shortest: Sn–Ho 20.3 per nm² at 3.03–3.23 Å, Sn–Tl 8.5 per nm² at 3.14–3.27 Å", "structure": {"cell_A": [[3.731, 5.276, 0.0], [-7.462, 5.276, 0.0], [0.0, 0.0, 40.32]], "symbols": "Ho Tl Ho Tl Ho Tl Ho Tl Ho Tl Ho Tl Ho Tl Ho Tl Ho Tl Ho Tl Ho Tl Ho Tl Ho Tl Ho Tl Ho Tl La Sn Sn Sn La Sn Sn Sn La Sn Sn Sn La Sn Sn Sn La Sn Sn Sn La Sn Sn Sn La Sn Sn Sn La Sn Sn Sn", "substrate_atoms": 30, "positions_from_the_learned_potential_A": [[-3.74, 5.28, 7.54], [-1.87, 7.92, 7.43], [-3.73, 7.92, 10.24], [-1.87, 5.28, 10.23], [-3.73, 5.28, 12.9], [-1.87, 7.91, 12.9], [-3.56, 8.05, 15.67], [-2.0, 5.1, 15.54], [-4.18, 3.67, 19.24], [-2.67, 6.64, 18.43], [-0.01, 0.01, 7.54], [1.86, 2.64, 7.43], [-0.0, 2.64, 10.24], [-5.6, 5.28, 10.23], [0.0, 0.0, 12.9], [1.87, 2.64, 12.9], [0.3, 2.55, 15.54], [-5.34, 5.27, 16.2], [-0.07, 0.75, 19.16], [-5.28, 8.32, 18.35], [-0.01, 5.28, 7.54], [-1.87, 2.64, 7.43], [-3.73, 2.64, 10.24], [1.86, 5.28, 10.23], [0.0, 5.28, 12.9], [-1.87, 2.64, 12.9], [-0.16, 7.77, 15.48], [2.05, 5.3, 15.63], [-0.07, 5.11, 18.18], [-1.9, 2.59, 17.64], [-0.24, 0.94, 32.53], [1.64, 3.57, 32.89], [-1.08, 3.7, 31.2], [0.61, 6.09, 31.21], [1.63, 3.58, 29.27], [-0.23, 0.94, 29.26], [0.7, 6.22, 27.6], [-1.16, 3.58, 27.6], [-0.23, 0.94, 25.82], [1.63, 3.58, 25.82], [-1.15, 3.61, 24.13], [0.7, 6.23, 24.11], [1.59, 3.61, 22.34], [-0.2, 0.93, 22.43], [0.84, 6.38, 20.76], [-1.21, 3.5, 20.65], [-3.97, 3.58, 32.53], [-2.1, 6.21, 32.89], [-4.81, 6.34, 31.2], [-3.12, 8.73, 31.21], [-2.1, 6.22, 29.27], [-3.96, 3.58, 29.26], [-3.03, 8.86, 27.6], [-4.9, 6.22, 27.6], [-3.96, 3.58, 25.82], [-2.1, 6.22, 25.82], [-4.85, 6.27, 24.13], [-3.05, 8.82, 24.1], [-2.06, 6.19, 22.3], [-3.99, 3.61, 22.45], [-3.09, 8.8, 20.75], [-4.89, 6.26, 20.72]], "relaxed_positions_A": [[-3.74, 5.28, 7.54], [-1.87, 7.92, 7.43], [-3.73, 7.92, 10.24], [-1.87, 5.28, 10.23], [-3.73, 5.28, 12.9], [-1.87, 7.91, 12.9], [-3.61, 8.07, 15.68], [-2.02, 5.12, 15.49], [-4.11, 3.63, 19.26], [-2.64, 6.65, 18.41], [-0.01, 0.01, 7.54], [1.86, 2.64, 7.43], [-0.0, 2.64, 10.24], [-5.6, 5.28, 10.23], [0.0, 0.0, 12.9], [1.87, 2.64, 12.9], [0.29, 2.59, 15.5], [-5.37, 5.28, 16.1], [-0.15, 0.82, 19.22], [-5.31, 8.29, 18.3], [-0.01, 5.28, 7.54], [-1.87, 2.64, 7.43], [-3.73, 2.64, 10.24], [1.86, 5.28, 10.23], [0.0, 5.28, 12.9], [-1.87, 2.64, 12.9], [-0.2, 7.8, 15.47], [2.05, 5.36, 15.57], [-0.05, 5.13, 18.13], [-1.88, 2.62, 17.55], [-0.26, 0.93, 32.6], [1.61, 3.56, 32.95], [-1.11, 3.69, 31.27], [0.59, 6.08, 31.28], [1.61, 3.57, 29.33], [-0.25, 0.93, 29.33], [0.68, 6.21, 27.67], [-1.19, 3.57, 27.67], [-0.25, 0.93, 25.88], [1.61, 3.57, 25.88], [-1.2, 3.56, 24.1], [0.68, 6.21, 24.13], [1.6, 3.59, 22.35], [-0.22, 0.94, 22.44], [0.8, 6.35, 20.76], [-1.21, 3.53, 20.6], [-3.99, 3.57, 32.6], [-2.12, 6.2, 32.95], [-4.84, 6.33, 31.27], [-3.14, 8.72, 31.28], [-2.12, 6.21, 29.33], [-3.98, 3.56, 29.33], [-3.05, 8.84, 27.67], [-4.92, 6.21, 27.67], [-3.98, 3.57, 25.88], [-2.12, 6.21, 25.88], [-4.89, 6.24, 24.18], [-3.05, 8.84, 24.14], [-2.1, 6.21, 22.34], [-4.01, 3.61, 22.45], [-3.1, 8.81, 20.65], [-4.91, 6.24, 20.64]], "largest_force_eV_per_A": 0.045}, "notes_on_the_results": {"warnings": ["The joined cell has rearranged, moving an atom of Ho in HoTl by 2.0 Å, and another search could end elsewhere.", "In the joined cell, through much of the slab of HoTl, some distances between neighbours have changed by about 0.4 Å beyond any strain, so it may no longer have the structure that is named."]}, "run_times": ["structure search with the learned potential PET-MAD and D3 (62 atoms): 145 s on 16 vCPUs (AMD EPYC).", "r²SCAN+rVV10 relaxation of a slab in our DFT code, 7 runs (30 to 62 atoms): 46 to 178 s each on 16 vCPUs (AMD EPYC).", "r²SCAN+rVV10 single point of a slab in our DFT code, 7 runs (30 to 62 atoms): 36 to 231 s each on 16 vCPUs (AMD EPYC, Intel Xeon)."]}